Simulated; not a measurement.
{"formula": "NaPbYF6", "space_group": "P4_2nm", "property": "refractive index and optical absorption", "method": {"name": "r²SCAN by independent particles, moved to HSE06's gap, without excitons, local fields, phonons or spin–orbit coupling", "program": "dft", "known_error": "In our tests on 54 crystals with direct gaps over 1.2 eV, it missed the refractive index measured below the gap by 3% on average, while Abbe numbers were about a quarter too high, and absorption near the edge was often only half the measured."}, "notes": ["The onsets share the error of HSE06's gap. In our tests on ten halides of Tl or Pb, HSE06 without spin–orbit coupling missed the measured gap by 0.3 eV on average, either way.", "In our tests on five halides of Tl or Pb, HSE06's gap with the coupling was 0.4 to 1.0 eV narrower than the measured one.", "The remaining notes are on the crystal's structure and ground state.", "The gap of a halide in r²SCAN is typically 25 to 35% too narrow, by our tests.", "With spin–orbit coupling a gap in r²SCAN is usually too narrow, so it needn't be nearer the real one than the gap without."], "caution": "Some of these results are doubtful; see the notes after them.", "structure": {"cell": {"a": 5.311, "c": 10.969}, "sites": [["Na", "2a", 0, 0, 0], ["Pb", "2a", 0, 0, 0.3312], ["Y", "2a", 0, 0, 0.6645], ["F", "4c", 0.1796, 0.1796, 0.8216], ["F", "4c", 0.1955, 0.1955, 0.5188], ["F", "4c", 0.2082, 0.2082, 0.1624]], "relaxed_in": "r²SCAN", "starting_structure": "a calculated one from the Alexandria database"}, "values": {"refractive_index_at_long_wavelengths": 1.53, "electronic_permittivity": 2.35, "refractive_index_at_589_nm": 1.55, "refractive_index_at_589_nm_by_polarisation": {"across c": 1.54, "along c": 1.57}, "birefringence_at_long_wavelengths": 0.032, "birefringence_at_589_nm": 0.032, "abbe_number": 48, "onset_of_direct_absorption_at_1_per_μm_eV": 6.59, "onset_above_band_gap_eV": 0.0, "onset_of_direct_absorption_at_10_per_μm_eV": 6.62, "direct_absorption_at_589_nm_per_μm": 0, "efficiency_of_an_ideal_solar_cell_0.5_μm_thick_by_direct_absorption_percent": 0.0}, "ground_state": {"method": "r²SCAN", "program": "dft", "energy_above_hull_meV_per_atom": 98, "magnetic_order": "none"}, "notes_on_the_results": {"notes": ["Every transition is moved up by 0.92 eV, which makes the least direct gap 6.59 eV, as in HSE06. That is also its band gap.", "The transition across r²SCAN's least direct gap, at R, is allowed: its Kane energy 2|p|²/m is 1.73 eV, as a mean over polarisations (2.4 across c and 0.32 along c). Several states lie at each end, and the Kane energy is summed over those at one end.", "The polarisations' onsets lie close together: their spread, from where one reaches 1 per μm to where all do, is 0.01 eV.", "Up to 14 eV, the mean ε₂, smoothed by 0.1 eV, has 5 peaks, of which the lowest in energy and the most prominent are 1.9 at 7.1 eV, 2.5 at 8.1 eV, 2.5 at 8.9 eV and 2.8 at 10.7 eV.", "Spin–orbit coupling, which is left out, narrows the least direct gap by 0.55 eV, and may move the onsets by as much."]}, "run_times": {"this_property": ["HSE06 single point with band energies (18 atoms, 16 k-points, bands at 3 k-points): 20 s on 16 vCPUs (Intel Xeon).", "r²SCAN single point with independent-particle optics (18 atoms, 64 k-points, 153 bands, k·p interpolation between the k-points): 75 s on 4 vCPUs (Intel Xeon).", "r²SCAN single point with independent-particle optics (18 atoms, 64 k-points, 1 k-point for the optics, 52 empty bands): 37 s on 4 vCPUs (Intel Xeon).", "Together these used 13 vCPU-minutes."]}}